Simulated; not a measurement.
{"formula": "KInP2S7", "space_group": "C2", "property": "effective masses", "method": {"name": "r²SCAN+rVV10 without spin–orbit coupling or phonons, as the bare bands' conductivity masses, averaged over each edge's carriers at 300 K", "program": "The DFT code and BoltzTraP2 26.3.1", "known_error": "In our tests against HSE06 with spin–orbit coupling, r²SCAN's mean masses were 8% off for the electrons of 12 semiconductors and 13% off for the holes of nine, which were mostly too light."}, "notes": ["A carrier's mass is the harmonic mean over directions.", "The distance to the next band is the least at one k-point, among the states within 0.1 eV of the edge.", "Coordinates of k are in the reciprocal axes of the conventional cell.", "The remaining notes are on the crystal's structure and ground state.", "The gap in r²SCAN+rVV10 is typically 20 to 30% too narrow, by our tests."], "caution": "Some of these results are doubtful; see the notes after them.", "values": {"electron_mass_mₑ": 2.0, "electron_masses_by_direction_mₑ": {"at 8° from [101]": 1.4, "along b": 1.6, "at 22° from c": 6.8}, "electron_density_of_states_mass_mₑ": 3.2, "effective_density_of_conduction_states_at_300_K_per_cm3": 1.4e+20, "conduction_bottom_at": "near k = (0.17, 0, −0.2)", "distance_to_the_next_conduction_band_eV": 0.42, "hole_mass_mₑ": 1.7, "hole_masses_by_direction_mₑ": {"along b": 0.93, "at 14° from the normal to the bc plane": 1.9, "at 14° from c": 6.7}, "hole_density_of_states_mass_mₑ": 3.4, "effective_density_of_valence_states_at_300_K_per_cm3": 1.5e+20, "valence_top_at": "Γ", "distance_to_the_next_valence_band_eV": 0.19}, "structure": {"cell": {"a": 8.742, "b": 9.997, "c": 6.258, "beta": 97.93}, "sites": [["K", "2a", 0, 0, 0], ["In", "2b", 0, 0.4073, 0.5], ["P", "4c", 0.1992, 0.7453, 0.5892], ["S", "2b", 0, 0.8699, 0.5], ["S", "4c", 0.1719, 0.368, 0.1992], ["S", "4c", 0.1457, 0.5831, 0.7572], ["S", "4c", 0.1978, 0.2179, 0.6754]], "relaxed_in": "r²SCAN+rVV10", "starting_structure": "a calculated one from the Alexandria database"}, "ground_state": {"method": "r²SCAN+rVV10", "program": "dft", "energy_above_hull_meV_per_atom": 0, "magnetic_order": "none"}, "notes_on_the_results": {"notes": ["The conduction band comes within 0.02 eV of its bottom at Γ too.", "HSE06 puts the conduction bottom at Γ, so the electrons' masses may differ from these.", "HSE06 puts the valence top near k = (0.29, 0, −0.49), so the holes' masses may differ from these.", "The remaining notes are on the crystal's structure and ground state.", "The crystal's relaxation moved far from the starting structure."]}, "run_times": {"this_property": ["r²SCAN+rVV10 single point with band energies, 5 runs (11 atoms, 36 k-points): from 11 s (bands at 72 k-points) to 34 s (bands at 320 k-points) on 16 vCPUs (Intel Xeon), summing to 1.9 min.", "r²SCAN+rVV10 single point with band energies (11 atoms, 36 k-points, bands at 1 k-point): 7 s on 4 vCPUs (Intel Xeon).", "BoltzTraP2, band interpolation and Boltzmann transport (11 atoms, 5 bands, 578 irreducible k-points): 5 s on 4 vCPUs (AMD EPYC).", "Together these used 31 vCPU-minutes."]}}